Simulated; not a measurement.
{"formula": "CaRhCu", "space_group": "Imma", "property": "plasma frequency and Fermi velocity", "method": {"name": "r²SCAN", "program": "The DFT code and BoltzTraP2 26.3.1", "known_error": "In our tests on 28 metals, its plasma frequencies missed the measured ones by 13% in the median and were mostly too high, most of all in the magnets Fe and FeSn, at 1.7 and 2.6 times the measured."}, "notes": ["BoltzTraP2 interpolated the bands from 865 irreducible k-points. The sums over the Fermi surface are at 300 K, without spin–orbit coupling. The plasma frequency is Drude's, unscreened. All electrons are taken to have one mean free path λ, which isn't calculated. Correlations that make electrons heavier are left out."], "structure": {"cell": {"a": 5.101, "b": 5.412, "c": 7.37}, "sites": [["Ca", "4e", 0, 0.25, 0.6271], ["Rh", "4a", 0, 0, 0], ["Cu", "4c", 0.25, 0.25, 0.25]], "relaxed_in": "r²SCAN", "starting_structure": "a calculated one from the Alexandria database"}, "values": {"plasma_frequency_eV": 3.74, "rms_fermi_velocity_1e5_m_per_s": 3.76, "resistivity_times_mean_free_path_1e-16_ohm_m2": 14.4, "lowest_plasma_frequency_eV": 3.14, "highest_plasma_frequency_eV": 4.43, "resistivity_times_mean_free_path_along_best_axis_1e-16_ohm_m2": 11.5, "resistivity_times_mean_free_path_along_worst_axis_1e-16_ohm_m2": 17.9}, "ground_state": {"method": "r²SCAN", "program": "dft", "energy_above_hull_meV_per_atom": 0, "magnetic_order": "none"}, "notes_on_the_results": {"notes": ["The plasma frequency is 4.43 eV along b, 3.53 along c and 3.14 along a, with a root mean square of 3.74. On their own k-mesh, these sums have 0.64 states per eV and atom at the Fermi level.", "The resistivity times λ is 11.5 × 10⁻¹⁶ Ω m² along b, 15.3 along c and 17.9 along a, with a harmonic mean of 14.4."]}, "run_times": {"this_property": ["r²SCAN single point with band energies (6 atoms, 8×8×8 k-mesh, bands at 125 k-points): 14 s on 4 vCPUs (AMD EPYC).", "r²SCAN single point with band energies, 4 runs (6 atoms, 8×8×8 k-mesh): from 10 s (bands at 320 k-points) to 12 s (bands at 865 k-points) on 16 vCPUs (AMD EPYC), summing to 44 s.", "BoltzTraP2, band interpolation and Boltzmann transport, 3 runs (6 atoms, 5 bands): from 7 s (125 irreducible k-points) to 9 s (865 irreducible k-points) on 4 vCPUs (Intel Xeon), summing to 23 s.", "Together these used 14 vCPU-minutes."]}}